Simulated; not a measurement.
{"formula": "BaHo2CoO5", "space_group": "Pnma", "property": "orbital make-up of the electronic states", "method": {"name": "r²SCAN+U (U = 2.3 eV on Co), with Löwdin's projections of the states", "program": "our DFT code", "known_error": "In our tests on eleven compounds of Cr to Ni, VASP's U, which acts on other orbitals than our DFT code's, gave the d states 1 to 9 points more of the valence edge, in one made the lowest empty state another band's, and moved the d states' centre up by up to 0.4 eV and the anion's p down by up to 0.6 in the five where those were compared, while another choice of orbitals often changes a share by 10 to 60% of itself."}, "notes": ["Our DFT code projects the states on free atoms' orbitals, made orthogonal by Löwdin's method, and our own script averages over energy, so counts and shares are approximate.", "A shell's centre is the mean energy of the middle 80% of its filled states, over all its element's atoms, and its marks are the means around their 10% and 90% points. Its count includes its share of the bonds, so a formally empty shell has one too.", "What a shell has below the lowest energy that is counted, as in the 2s bands of N, O and F, is left out, so its count can be short.", "Energies are from the valence-band top, and states are counted down to −12 eV, or −17 for Ba 5p. A shell may have gaps between its marks, so its centre is a mean and needn't be a level. Weight in a distant band can pull a mark far out, and the centre too.", "The U lowers the filled states of the shell that it acts on and raises the empty ones, so these figures depend on its size.", "The shares of the highest filled and the lowest empty state are means over any states that are degenerate with them. Those within 0.3 eV can differ, since a flatter band nearby can outweigh that state.", "The rest of the states lies in shells that aren't named, such as most elements' outer s, or in no orbital, as between the atoms. Most metals' empty p shells aren't projected on, so their neighbours' counts and shares take in part of that weight.", "The empty d shell of Ba is projected on for the shares, and not for the counts.", "The d shells of Ba and Ho are wide enough to take in part of the neighbours' states, so their weight in the filled states can be too high.", "These states are calculated without spin–orbit coupling, which would split Ba 5p.", "The remaining notes are on the crystal's structure and ground state.", "Ho is calculated as trivalent, with its 4f electrons held in the core, so their moment and levels are left out. Its PAW file is pslibrary's, regenerated with an added f projector that was set by agreement with VASP.", "In our tests on oxides, the gap in r²SCAN with a U missed measured ones by 0.5 eV on average, and was about as often too wide as too narrow.", "r²SCAN+U can choose the wrong magnetic order, or give one to a crystal that really has none."], "caution": "The crystal's structure or ground state is in some doubt; see the notes after the results.", "values": {"filled_shells": {"Ba 5p": {"electrons_per_atom": 5.9, "centre_eV": -11.58, "lower_mark_eV": -11.8, "upper_mark_eV": -10.6}, "Ho 5d": {"electrons_per_atom": 1.3, "centre_eV": -3.18, "lower_mark_eV": -4.9, "upper_mark_eV": -1.5}, "Co 3d": {"electrons_per_atom": 7.2, "centre_eV": -2.91, "lower_mark_eV": -5.1, "upper_mark_eV": -0.2}, "O 2p": {"electrons_per_atom": 5.1, "centre_eV": -2.47, "lower_mark_eV": -4.3, "upper_mark_eV": -0.9}}, "shares_within_0.3_eV_of_the_valence_band_top_percent": {"O 2p": 49, "Co 3d": 46, "Ho 5d": 2, "Ba 5d": 1, "the rest": 3}, "shares_within_0.3_eV_of_the_conduction_band_bottom_percent": {"Co 3d": 61, "Ho 5d": 15, "O 2p": 10, "Ba 5d": 8, "the rest": 6}, "shares_of_the_highest_filled_state_percent": {"O 2p": 61, "Co 3d": 33, "Ho 5d": 3, "the rest": 3}, "shares_of_the_lowest_empty_state_percent": {"Co 3d": 46, "Ho 5d": 23, "Ba 5d": 15, "O 2p": 11, "the rest": 5}}, "structure": {"cell": {"a": 12.227, "b": 5.692, "c": 7.03}, "sites": [["Ba", "4c", 0.0992, 0.25, 0.0789], ["Ho", "4c", 0.2083, 0.25, 0.6211], ["Ho", "4c", 0.4256, 0.25, 0.9016], ["Co", "4c", 0.3468, 0.25, 0.307], ["O", "4c", 0.3977, 0.25, 0.577], ["O", "8d", 0.0654, 0.5029, 0.6665], ["O", "8d", 0.2247, 0.4991, 0.3618]], "relaxed_in": "r²SCAN+U (U = 2.3 eV on Co)", "starting_structure": "a measured one from the Crystallography Open Database"}, "ground_state": {"method": "r²SCAN+U", "program": "our DFT code", "energy_above_hull_meV_per_atom": 0, "magnetic_order_without_4f_moments": "antiferromagnetic"}, "notes_on_the_results": {"notes": ["The highest energy at which Ba 5p holds most of the states is −11.27 eV, and the next band begins 5.95 eV above that.", "The remaining notes are on the crystal's structure and ground state.", "Learned potentials relaxed some other structures of this formula and put them higher, and DFT didn't calculate them, so one may still be lower.", "The electrons with a U may settle in several states, and this is the lowest that a search found in this cell."]}, "run_times": {"this_property": ["Our DFT code, r²SCAN+U single point with density of states, 2 runs (72 atoms, 3×3×3 k-mesh, 245-point k-mesh for the density of states, spin-polarised): 9.7 to 9.8 min each on 16 vCPUs (AMD EPYC).", "Of these, the runs added for the analysis of the shells (methods run: r²SCAN+U) used 2.6 vCPU-hours.", "Of these, the runs added for the analysis of the band edges (methods run: r²SCAN+U) used 2.6 vCPU-hours.", "A calculation may also rest on runs that weren't added for it."]}}